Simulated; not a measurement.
{"formula": "Ni5SnB", "space_group": "P4/mmm", "property": "Bader charges", "method": {"name": "r²SCAN, with Bader's analysis of the density", "program": "our DFT code", "known_error": "In our tests on over 100 crystals, our DFT code's and VASP's mean charges of an element differed by 0.01 e in the median, and by about 0.3 e at most, in perchlorates, where our DFT code's match a calculation with all the electrons."}, "notes": ["Sites are numbered by element in the order of the structure's list, and are given only where an element's atoms differ by 0.05 e or more.", "A Bader charge is not an oxidation state: in a salt it's usually smaller, and in an alloy it also counts how the atoms share the space.", "Our own script averages the atoms' charges, and gives any maximum of the density on a bond between two like atoms of a non-metal or metalloid to those atoms.", "Electrons between the atoms, as in an electride, count as an atom's unless the density has a maximum there.", "The values leave out spin–orbit coupling."], "caution": "The crystal's structure or ground state is in some doubt; see the notes after the results.", "values": {"mean_charges_e": {"Ni": -0.06, "Sn": 0.59, "B": -0.29}, "charges_of_unlike_sites_e": {"Ni1": -0.23, "Ni2": -0.02}, "mean_basin_volumes_Å3": {"Ni": 11.2, "Sn": 14.3, "B": 8.0}}, "structure": {"cell": {"a": 3.543, "c": 6.225}, "sites": [["Ni", "1a", 0, 0, 0], ["Ni", "4i", 0, 0.5, 0.3121], ["Sn", "1c", 0.5, 0.5, 0], ["B", "1b", 0, 0, 0.5]], "relaxed_in": "r²SCAN", "starting_structure": "a calculated one from the Alexandria database"}, "ground_state": {"method": "r²SCAN", "program": "our DFT code", "energy_above_hull_meV_per_atom": 97, "magnetic_order": "ferromagnetic", "kind_of_order_is_decided_in_this_method": false}, "notes_on_the_results": {"notes": ["The remaining notes are on the crystal's structure and ground state.", "The magnetic order is undecided, since the lowest states are too close to rank with confidence. DFT often gives a metal weak moments that the real one lacks, so this one's may not be real."]}, "run_times": {"this_property": ["Our DFT code, r²SCAN single point with Bader charges (7 atoms, 1,152 k-points, spin-polarised): 2.7 min on 4 vCPUs (Intel Xeon)."]}}